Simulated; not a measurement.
{"formula": "NaLi2YSb2", "space_group": "P-3m1", "property": "Bader charges", "method": {"name": "r²SCAN, with Bader's analysis of the density", "program": "our DFT code", "known_error": "In our tests on over 100 crystals, our DFT code's and VASP's mean charges of an element differed by 0.01 e in the median, and by about 0.3 e at most, in perchlorates, where our DFT code's match a calculation with all the electrons."}, "notes": ["A Bader charge is not an oxidation state: in a salt it's usually smaller, and in an alloy it also counts how the atoms share the space.", "Our own script averages the atoms' charges, and gives any maximum of the density on a bond between two like atoms of a non-metal or metalloid to those atoms.", "The values leave out spin–orbit coupling.", "The remaining notes are on the crystal's structure and ground state.", "With spin–orbit coupling a gap in r²SCAN is usually too narrow, so it needn't be nearer the real one than the gap without."], "caution": "The crystal's structure or ground state is in some doubt; see the notes after the results.", "structure": {"cell": {"a": 4.619, "c": 7.405}, "sites": [["Na", "1a", 0, 0, 0], ["Li", "2d", "1/3", "2/3", 0.1652], ["Y", "1b", 0, 0, 0.5], ["Sb", "2d", "1/3", "2/3", 0.7397]], "relaxed_in": "r²SCAN", "starting_structure": "a calculated one, made by putting other elements into a structure from the Materials Project or the Crystallography Open Database and relaxing it with the learned potential PET-OMat"}, "values": {"mean_charges_e": {"Na": 0.79, "Li": 0.86, "Y": 1.77, "Sb": -2.14}, "mean_basin_volumes_Å3": {"Na": 9.3, "Li": 3.9, "Y": 17.8, "Sb": 51.0}}, "ground_state": {"method": "r²SCAN", "program": "our DFT code", "energy_above_hull_meV_per_atom": 0, "magnetic_order": "none"}, "notes_on_the_results": {"notes": ["The remaining notes are on the crystal's structure and ground state.", "In r²SCAN, a gap as narrow as this crystal's is often half the real one, or less."]}, "run_times": {"this_property": ["Our DFT code, r²SCAN single point with Bader charges (6 atoms, 320 k-points): 10 s on 4 vCPUs (Intel Xeon)."]}}